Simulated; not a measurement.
{"formula": "ScPdAl", "space_group": "P-62m", "property": "electric field gradients and quadrupole couplings", "method": {"name": "r²SCAN", "program": "our DFT code", "known_error": "In our tests on 74 crystals, 83 quadrupole couplings of various elements lay typically 10% from the measured ones, and within 25% four times in five, though small ones can be far off."}, "notes": ["The gradients are for atoms at rest. Vzz is the tensor's principal value of largest size. A coupling is the size of eQVzz/h, for the isotope's tabulated quadrupole moment Q (Stone, IAEA, INDC(NDS)-0833, 2021). A site's number counts its element's sites in the structure's order."], "caution": "Some of these results are doubtful; see the notes after them.", "structure": {"cell": {"a": 7.304, "c": 3.406}, "sites": [["Sc", "3f", 0.4043, 0, 0], ["Pd", "1a", 0, 0, 0], ["Pd", "2d", "1/3", "2/3", 0.5], ["Al", "3g", 0.7374, 0, 0.5]], "relaxed_in": "r²SCAN", "starting_structure": "a calculated one from the Open Quantum Materials Database"}, "values": {"sites": {"Sc": {"Vzz_1e21_V_per_m2": 1.43, "asymmetry": 0.61, "isotope": "45Sc", "quadrupole_coupling_size_MHz": 7.63, "highest_NQR_line_MHz": 1.57}, "Pd1": {"Vzz_1e21_V_per_m2": 6.05, "asymmetry": 0.0, "isotope": "105Pd", "quadrupole_coupling_size_MHz": 96.6, "highest_NQR_line_MHz": 29.0}, "Pd2": {"Vzz_1e21_V_per_m2": 17.0, "asymmetry": 0.0, "isotope": "105Pd", "quadrupole_coupling_size_MHz": 272, "highest_NQR_line_MHz": 81.6}, "Al": {"Vzz_1e21_V_per_m2": 1.21, "asymmetry": 0.37, "Vzz_axis": "along c", "isotope": "27Al", "quadrupole_coupling_size_MHz": 4.29, "highest_NQR_line_MHz": 1.25}}}, "ground_state": {"method": "r²SCAN", "program": "our DFT code", "energy_above_hull_meV_per_atom": 16, "magnetic_order": "none"}, "notes_on_the_results": {"notes": ["By Löwdin's projections, Al's p orbital along the axis of Vzz holds 0.78 electrons, and the two across it 0.89 each on average. These counts move charge from anions to cations, so they compare only between sites with like neighbours, and to about 0.03 electron. In our tests an imbalance of under 0.2 electron followed the gradient poorly.", "The gradient at Pd1 and Pd2 is what is left of large parts that cancel. In our repeats of gradients over 0.3 × 10²¹ V/m² that passed our other checks, our DFT code's and VASP's sizes differed by over a quarter at 3 of 36 sites of Pd and 12 of 55 of Pt.", "At Sc, Pd1 and Pd2, a coarser mesh of k-points may change the gradient by up to a quarter, or by 0.04 × 10²¹ V/m² where it is small.", "The remaining notes are on the crystal's structure and ground state.", "The crystal lies 16 meV per atom above another structure of this formula, one built by analogy with a form of ScPdGa, in space group Pnma."]}, "run_times": {"this_property": ["Our DFT code, r²SCAN single point with electric field gradients (9 atoms, 2,904 k-points): 13 s on 16 vCPUs (AMD EPYC).", "Our DFT code, r²SCAN single point with electric field gradients (9 atoms, 1,539 k-points): 29 s on 4 vCPUs (AMD EPYC).", "Our DFT code, r²SCAN single point (9 atoms, 686 k-points): 26 s on 4 vCPUs (AMD EPYC).", "Together these used 7.1 vCPU-minutes."]}}